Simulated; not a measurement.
{"formula": "YScIr4", "space_group": "F-43m", "property": "Mössbauer parameters", "of": {"nucleus": "193Ir"}, "method": {"name": "r²SCAN", "program": "dft", "known_error": "These runs use's own PAW data, which differ from the ground state's."}, "notes": ["Spin–orbit coupling is left out, which can move the gradients at and beside Ir. In our tests it moved some heavy elements' by next to nothing, and Bi's in Bi₂Se₃ by over half."], "values": {"sites": {"Ir": {"isomer_shift_mm_per_s": 1.09, "quadrupole_splitting_mm_per_s": -3.42, "Vzz_1e21_V_per_m2": -22.2, "asymmetry": 0, "Vzz_axis": "along ⟨111⟩"}}}, "structure": {"cell": {"a": 7.452}, "sites": [["Y", "4a", 0, 0, 0], ["Sc", "4c", 0.25, 0.25, 0.25], ["Ir", "16e", 0.6247, 0.6247, 0.6247]], "relaxed_in": "r²SCAN", "starting_structure": "a calculated one from the Alexandria database"}, "ground_state": {"method": "r²SCAN", "program": "dft", "energy_above_hull_meV_per_atom": 27, "magnetic_order": "none"}, "notes_on_the_results": {"notes": ["The parameters are for atoms at rest. Velocities are for the γ ray of 73 keV. The splitting has the sign of eQVzz, for the ground level's tabulated quadrupole moment Q of +751 mb (Stone, IAEA, INDC(NDS)-0833, 2021).", "By Löwdin's projections in the DFT code, Ir's d orbitals hold 7.99 electrons, and dxy + dx²−y² − (dxz + dyz)/2 − dz² is +0.25, with z along the axis of Vzz. These counts move charge from anions to cations, so they compare only between sites with like neighbours, and to about 0.03 electron. A positive imbalance makes Vzz more positive, but uneven p orbitals, which aren't counted, often outweigh it.", "The isomer shift is against Ir metal, from the density at the nucleus by a straight line that is fitted to the measured shifts of 7 sites. So few sites make the known error itself unsure, and five of them are complex ions, which we calculated in salts of our own choice.", "The remaining notes are on the crystal's structure and ground state.", "Spin–orbit coupling takes the ground state's density of states at the Fermi level from 0.59 to 0.73 per eV per atom."]}, "run_times": {"this_property": ["r²SCAN single point with electric field gradients (6 atoms, 16×16×16 k-mesh): 59 s on 4 vCPUs (Intel Xeon).", "r²SCAN single point with electric field gradients on a coarser k-mesh as a check (6 atoms, 12×12×12 k-mesh): 32 s on 4 vCPUs (Intel Xeon).", "r²SCAN single point (6 atoms, 1,024 k-points): 11 s on 4 vCPUs (AMD EPYC).", "Together these used 6.8 vCPU-minutes."]}}